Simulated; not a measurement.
{"formula": "YIr3Si2", "space_group": "Imma", "property": "Mössbauer parameters", "of": {"nucleus": "193Ir"}, "method": {"name": "r²SCAN", "program": "dft", "known_error": "These runs use's own PAW data, which differ from the ground state's."}, "notes": ["Spin–orbit coupling is left out, which can move the gradients at and beside Ir. In our tests it moved some heavy elements' by next to nothing, and Bi's in Bi₂Se₃ by over half.", "Where the asymmetry is near 1, the signs and Vzz's axis say little."], "caution": "Some of these results are doubtful; see the notes after them.", "structure": {"cell": {"a": 7.168, "b": 9.634, "c": 5.549}, "sites": [["Y", "4e", 0, 0.25, 0.713], ["Ir", "4c", 0.25, 0.25, 0.25], ["Ir", "8f", 0.2824, 0, 0], ["Si", "8h", 0, 0.0788, 0.1975]], "relaxed_in": "r²SCAN", "starting_structure": "a guess, made by putting other elements into another crystal's structure, and relaxing or resizing it with learned potentials"}, "values": {"sites": {"Ir1": {"isomer_shift_mm_per_s": -0.25, "quadrupole_splitting_mm_per_s": 2.22, "Vzz_1e21_V_per_m2": 14.4, "asymmetry": 0.03, "Vzz_axis": "at 42° to its shortest bond (to Si)"}, "Ir2": {"isomer_shift_mm_per_s": -0.35, "quadrupole_splitting_mm_per_s": -0.62, "Vzz_1e21_V_per_m2": -3.55, "asymmetry": 0.9, "Vzz_axis": "along a"}}, "mean_isomer_shift_mm_per_s": -0.32}, "ground_state": {"method": "r²SCAN", "program": "dft", "energy_above_hull_meV_per_atom": 31, "magnetic_order": "none"}, "notes_on_the_results": {"notes": ["The parameters are for atoms at rest. Velocities are for the γ ray of 73 keV. The splitting has the sign of eQVzz, for the ground level's tabulated quadrupole moment Q of +751 mb (Stone, IAEA, INDC(NDS)-0833, 2021). A site's number counts its element's sites in the structure's order.", "At Ir2, a coarser mesh of k-points changes the quadrupole splitting by 0.03 mm/s.", "By Löwdin's projections in the DFT code, Ir1's d orbitals hold 8.14 electrons, and dxy + dx²−y² − (dxz + dyz)/2 − dz² is −0.09, with z along the axis of Vzz; Ir2's d orbitals hold 8.11 electrons, and dxy + dx²−y² − (dxz + dyz)/2 − dz² is −0.01, with z along the axis of Vzz. These counts move charge from anions to cations, so they compare only between sites with like neighbours, and to about 0.03 electron. A positive imbalance makes Vzz more positive, but uneven p orbitals, which aren't counted, often outweigh it.", "The isomer shift is against Ir metal, from the density at the nucleus by a straight line that is fitted to the measured shifts of 7 sites. So few sites make the known error itself unsure, and five of them are complex ions, which we calculated in salts of our own choice."]}, "run_times": {"this_property": ["r²SCAN single point with electric field gradients (12 atoms, 1,152 k-points): 3.3 min on 4 vCPUs (Intel Xeon).", "r²SCAN single point with electric field gradients on a coarser k-mesh as a check (12 atoms, 576 k-points): 41 s on 4 vCPUs (Intel Xeon).", "r²SCAN single point (12 atoms, 576 k-points): 12 s on 16 vCPUs (AMD EPYC).", "Together these used 19 vCPU-minutes."]}}